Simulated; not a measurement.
{"formula": "YHfCu2Sn2", "space_group": "P-3m1", "property": "relaxed structure and formation energy", "method": {"name": "r²SCAN", "program": "dft", "known_error": "On alloys and other crystals with few anions or none in our tests, it missed measured formation enthalpies by 0.05 eV per atom and volumes by 1.5% on average. Its competing phases and elements may have used any of our builds. Put on one zero, their energies agreed within 0.13 meV per atom in nine of ten, but about one magnetic run in fifty ended in another state."}, "notes": ["A learned potential took the relaxation's first steps, and DFT finished it. No distortion of lower symmetry was looked for, except any that an order of spins or orbitals brings, so the crystal may be unstable against one.", "The values with spin–orbit coupling rest on a further run, with no atom moved. All the others leave it out.", "The hull is built from a list of measured and predicted phases of these elements, in the same method. Most of those were relaxed by a learned potential and then loosely by DFT, which in a few left the potential's cell as it was.", "In our tests the cohesive energies of 22 transition metals missed by 0.4 eV per atom on average, and a compound carries its elements' errors in proportion.", "The states at the Fermi level are averaged over about 0.1 eV.", "The formation energy is relative to hcp Y (ferromagnetic in r²SCAN, unlike the real metal; the moments lower that metal by about 40 meV per Y atom), hcp Hf, fcc Cu and grey Sn.", "Our list of phases has no other structure of this formula, so none was compared.", "r²SCAN puts grey tin, the reference for Sn, about 0.1 eV per atom too far below white tin, the metal (against the real difference in Mehl et al., arXiv:2010.07168). So a metal's formation energy can be about 0.1 eV too high for each Sn atom, as our fit to measured intermetallics also finds, with a wide scatter. That changes its energy above the hull only where elemental Sn is a competing phase."], "caution": "Some of these results are doubtful; see the notes after them.", "values": {"formation_energy_eV_per_atom": -0.481, "energy_above_hull_meV_per_atom": 5, "cohesive_energy_eV_per_atom": 4.61, "band_gap_eV": 0.0, "states_at_fermi_level_per_eV_per_atom": 0.32, "unenhanced_sommerfeld_coefficient_mJ_per_K2_per_mol_of_atoms": 0.76, "density_g_per_cm3": 8.68, "volume_Å3_per_atom": 20.15, "magnetic_order": "none", "formation_energy_with_spin_orbit_eV_per_atom": -0.481, "band_gap_with_spin_orbit_eV": 0.0, "states_at_fermi_level_with_spin_orbit_per_eV_per_atom": 0.32, "dimensions_of_bonding": 3, "is_polar": false, "nearest_neighbours_Å": {"Cu–Sn": 2.62, "Hf–Cu": 2.82, "Y–Sn": 3.14}, "neighbours": {"Y": "6 Sn at 3.14 Å, 6 Cu at 3.49 Å and 2 Hf at 3.55 Å", "Hf": "6 Cu at 2.82 Å, 6 Sn at 3.09 Å and 2 Y at 3.55 Å", "Cu": "4 Sn (3 at 2.62 and 1 at 2.90 Å), 3 Hf at 2.82 Å, 3 Cu at 3.47 Å and 3 Y at 3.49 Å", "Sn": "4 Cu (3 at 2.62 and 1 at 2.90 Å), 3 Hf at 3.09 Å and 3 Y at 3.14 Å"}, "lowest_mixture_of_other_formulas": [{"formula": "HfCuSn", "space_group": "P6_3mc", "share_of_atoms": 0.5, "formation_energy_eV_per_atom": -0.292, "structure_is_from": "the Materials Project"}, {"formula": "YCuSn", "space_group": "F-43m", "share_of_atoms": 0.5, "formation_energy_eV_per_atom": -0.681, "structure_is_from": "our own calculations"}], "energy_above_that_mixture_meV_per_atom": 5}, "structure": {"cell": {"a": 4.436, "c": 7.096}, "sites": [["Y", "1a", 0, 0, 0], ["Hf", "1b", 0, 0, 0.5], ["Cu", "2d", "1/3", "2/3", 0.3351], ["Sn", "2d", "1/3", "2/3", 0.7432]], "relaxed_in": "r²SCAN", "before_relaxation": {"source": "a calculated one from the Open Quantum Materials Database", "space_group": "P3m1", "cell": {"a": 4.493, "c": 6.884}, "sites": [["Y", "1a", 0, 0, 0], ["Hf", "1a", 0, 0, 0.4988], ["Cu", "1b", "1/3", "2/3", 0.331], ["Cu", "1c", "2/3", "1/3", 0.7893], ["Sn", "1b", "1/3", "2/3", 0.7295], ["Sn", "1c", "2/3", "1/3", 0.249]]}}, "notes_on_the_results": {"notes": ["The crystal's relaxation moved far from the starting structure.", "The crystal's relaxation began in space group P3m1 with 6 atoms in the primitive cell, and ended within 0.03 Å of the higher symmetry of space group P-3m1.", "No lower state came from starting with parallel or opposed spins."]}, "run_times": {"relaxation_and_ground_state": ["The learned potential PET-MAD, first guess at the structure, which DFT may not use (6 atoms): 11 s on 4 vCPUs (AMD EPYC).", "r²SCAN single point, 9 runs: from 8 s (6 atoms, 320 k-points, light settings) to 31 s (12 atoms, 192 k-points, spin-polarised, light settings) on 4 vCPUs (AMD EPYC), summing to 2.3 min.", "r²SCAN single point, 2 runs (12 atoms, spin-polarised, light settings): 17 s (160 k-points) and 22 s (256 k-points) on 16 vCPUs (AMD EPYC).", "r²SCAN relaxation, 2 runs (6 atoms, 450 k-points): 27 s (3 steps) and 50 s (10 steps) on 4 vCPUs (AMD EPYC).", "r²SCAN single point with band energies (6 atoms, 450 k-points, bands at 254 k-points): 26 s on 4 vCPUs (AMD EPYC).", "r²SCAN single point with density of states (6 atoms, 196 k-points, 1,568-point k-mesh for the density of states): 13 s on 4 vCPUs (AMD EPYC).", "r²SCAN+SOC single point with density of states (6 atoms, 196 k-points, 1,568-point k-mesh for the density of states): 16 s on 16 vCPUs (AMD EPYC).", "Together these used 32 vCPU-minutes."]}}